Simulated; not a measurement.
{"formula": "Mg3In4Bi5", "space_group": "C2/m", "property": "orbital make-up of the electronic states", "method": {"name": "r²SCAN+rVV10, with Löwdin's projections of the states", "program": "our DFT code", "known_error": "In our tests on 61 crystals, our DFT code and VASP agreed within 0.05 eV on a centre and 1 point on a share nine times in ten, but another choice of orbitals often changes a share by 10 to 60% of itself, and typically moves a centre by 0.1 eV, or by 0.3 for an early metal's d and 0.7 for a metal's p."}, "notes": ["Our DFT code projects the states on free atoms' orbitals, made orthogonal by Löwdin's method, and our own script averages over energy, so counts and shares are approximate.", "A shell's centre is the mean energy of the middle 80% of its filled states, over all its element's atoms, and its marks are the means around their 10% and 90% points. Its count includes its share of the bonds, so a formally empty shell has one too.", "Energies are from the Fermi level, and states are counted down to −17 eV. A shell may have gaps between its marks, so its centre is a mean and needn't be a level. Weight in a distant band can pull a mark far out, and the centre too.", "Densities of states are of both spins, and are converged to about 5%, except beside narrow peaks and in dips. Those at the Fermi level are averaged over about 0.1 eV, so beside a steep edge they take in its tail.", "The rest of the states lies in shells that aren't named, such as most elements' outer s, or in no orbital, as between the atoms. Most metals' empty p shells aren't projected on, so their neighbours' counts and shares take in part of that weight.", "These states are calculated without spin–orbit coupling, which would split Bi 6p and In 5p."], "values": {"filled_shells": {"In 5s": {"electrons_per_atom": 1.5, "centre_eV": -4.7, "lower_mark_eV": -7.3, "upper_mark_eV": -1.2}, "In 5p": {"electrons_per_atom": 1.7, "centre_eV": null, "lower_mark_eV": null, "upper_mark_eV": -0.7}, "Bi 6s": {"electrons_per_atom": 1.8, "centre_eV": -10.9, "lower_mark_eV": -12.0, "upper_mark_eV": -6.2}, "Bi 6p": {"electrons_per_atom": 3.6, "centre_eV": -2.6, "lower_mark_eV": -5.6, "upper_mark_eV": -0.7}}, "states_at_the_fermi_level_per_eV_per_atom": 0.34, "mean_states_per_eV_per_atom_in_ranges_from_the_fermi_level": {"−1.5 to 0 eV": 0.47, "−0.3 to 0 eV": 0.33, "0 to 0.3 eV": 0.39, "0 to 1.5 eV": 0.43}, "shares_at_the_fermi_level_percent": {"Bi 6p": 46, "In 5p": 27, "In 5s": 14, "Bi 6s": 3, "the rest": 10}, "states_at_the_fermi_level_per_eV_per_atom_of_its_element": {"In 5s": 0.15, "In 5p": 0.28, "Bi 6s": 0.025, "Bi 6p": 0.38}}, "structure": {"cell": {"a": 17.728, "b": 5.547, "c": 7.424, "beta": 110}, "sites": [["Mg", "2a", 0, 0, 0], ["Mg", "4i", 0.2357, 0, 0.6246], ["In", "4i", 0.3388, 0, 0.0683], ["In", "4i", 0.4011, 0, 0.5432], ["Bi", "2b", 0, 0.5, 0], ["Bi", "4i", 0.0764, 0, 0.68], ["Bi", "4i", 0.1923, 0, 0.2004]], "relaxed_in": "r²SCAN+rVV10", "starting_structure": "a calculated one from the Alexandria database"}, "ground_state": {"method": "r²SCAN+rVV10", "program": "our DFT code", "energy_above_hull_meV_per_atom": 113, "magnetic_order": "none"}, "notes_on_the_results": {"notes": ["Part of In 5p lies far down, among the s bands, which pull its lower mark down to −11.2 eV, and can pull its centre too, which comes out at −3.68 eV, so neither is given as a value.", "Within 1.5 eV of the Fermi level the density of states, per eV and atom and averaged over about 0.1 eV, is highest (0.67) at −1.35 eV. Within 1.5 eV of the Fermi level it is lowest (0.32) at −0.10 eV.", "The remaining notes are on the crystal's structure and ground state.", "The crystal's relaxation began in space group P-1 with 12 atoms in the primitive cell, and ended within 0.03 Å of the higher symmetry of space group C2/m."]}, "run_times": {"this_property": ["Our DFT code, r²SCAN+rVV10 single point with density of states (12 atoms, 175 k-points, 1,040-point k-mesh for the density of states): 3.2 min on 16 vCPUs (Intel Xeon)."]}}